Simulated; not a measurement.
{"formula": "BaRu2Xe5F22", "space_group": "Fmmm", "property": "Raman spectrum", "method": {"name": "harmonic modes at Γ, from force constants by displacements in r²SCAN, and Raman tensors by perturbation theory in PBEsol, with Placzek's formula for a powder's areas at 532 nm and 300 K, off resonance", "program": "The DFT code, with our own scripts for the modes, their symmetries and their areas", "known_error": "In our tests on 11 magnets with a gap, ten of them with a U, half of 62 measured Raman lines were met within 1.2%, and nine in ten within 3.8%."}, "notes": ["Strongest means of largest area. Widths aren't calculated, and a narrow line may stand taller.", "At third order the DFT code takes a magnet only in a GGA without a U, whose gap is usually far too narrow, and the response may then be several times too large. So the lines' areas, the permittivity and any longitudinal frequency are unsettled, and nothing that rests on them counts as a value.", "Only a few kinds of bond are examined in naming a mode's motion, so it may also stretch others.", "Scattering by magnons is left out.", "Wavevectors q are in the reciprocal axes of the conventional cell.", "The values leave out spin–orbit coupling.", "The remaining notes are on the crystal's structure and ground state.", "The magnetic orders were compared without spin–orbit coupling, which is strong on Ru, and can change which is lowest.", "r²SCAN can choose the wrong magnetic order, or give one to a crystal that really has none."], "caution": "Some of these results are doubtful; see the notes after them.", "structure": {"cell": {"a": 12.15, "b": 13.731, "c": 13.65}, "sites": [["Ba", "4a", 0, 0, 0], ["Ru", "8d", 0.25, 0, 0.25], ["Xe", "4b", 0, 0, 0.5], ["Xe", "8c", 0, 0.25, 0.25], ["Xe", "8e", 0.25, 0.25, 0], ["F", "8h", 0, 0.3539, 0], ["F", "16m", 0, 0.1784, 0.121], ["F", "16n", 0.1232, 0, 0.1717], ["F", "16o", 0.1857, 0.1149, 0], ["F", "32p", 0.1862, 0.0961, 0.3279]], "relaxed_in": "r²SCAN", "starting_structure": "a calculated one from the Materials Project"}, "values": {"lines_allowed_by_symmetry": 33, "strongest_line_cm-1": null, "strongest_line_percent_of_area": null, "strongest_line_efficiency_1e-9_per_cm_per_sr": null, "total_efficiency_1e-9_per_cm_per_sr": null, "lines": [{"frequency_cm-1": 15, "symmetry": "B3g", "area_percent_of_strongest": null, "kinetic_energy_and_motion": "F 100%; turns RuF₆ groups"}, {"frequency_cm-1": 25, "symmetry": "B1g", "area_percent_of_strongest": null, "kinetic_energy_and_motion": "F 100%; turns RuF₆ groups"}, {"frequency_cm-1": 40, "symmetry": "B3g", "area_percent_of_strongest": null, "kinetic_energy_and_motion": "F 100%; turns XeF₂ groups"}, {"frequency_cm-1": 52, "symmetry": "B1g", "area_percent_of_strongest": null, "kinetic_energy_and_motion": "F 100%; turns XeF₂ groups"}, {"frequency_cm-1": 60, "symmetry": "B2g", "area_percent_of_strongest": null, "kinetic_energy_and_motion": "F 100%; turns XeF₂ groups"}, {"frequency_cm-1": 68, "symmetry": "B3g", "area_percent_of_strongest": null, "kinetic_energy_and_motion": "F 100%; turns RuF₆ groups"}, {"frequency_cm-1": 79, "symmetry": "B1g", "area_percent_of_strongest": null, "kinetic_energy_and_motion": "F 100%; turns RuF₆ groups"}, {"frequency_cm-1": 85, "symmetry": "Ag", "area_percent_of_strongest": null, "kinetic_energy_and_motion": "F 100%; turns RuF₆ groups"}, {"frequency_cm-1": 85, "symmetry": "B1g", "area_percent_of_strongest": null, "kinetic_energy_and_motion": "F 100%; turns XeF₂ groups"}, {"frequency_cm-1": 87, "symmetry": "B2g", "area_percent_of_strongest": null, "kinetic_energy_and_motion": "F 100%; turns RuF₆ groups"}, {"frequency_cm-1": 114, "symmetry": "Ag", "area_percent_of_strongest": null, "kinetic_energy_and_motion": "F 100%; turns XeF₂ groups"}, {"frequency_cm-1": 121, "symmetry": "B3g", "area_percent_of_strongest": null, "kinetic_energy_and_motion": "F 100%; turns XeF₂ groups"}, {"frequency_cm-1": 128, "symmetry": "B3g", "area_percent_of_strongest": null, "kinetic_energy_and_motion": "F 100%; turns XeF₂ groups"}, {"frequency_cm-1": 130, "symmetry": "Ag", "area_percent_of_strongest": null, "kinetic_energy_and_motion": "F 100%; turns XeF₂ groups"}, {"frequency_cm-1": 133, "symmetry": "B2g", "area_percent_of_strongest": null, "kinetic_energy_and_motion": "F 100%; turns XeF₂ groups"}, {"frequency_cm-1": 137, "symmetry": "B1g", "area_percent_of_strongest": null, "kinetic_energy_and_motion": "F 100%; turns XeF₂ groups"}, {"frequency_cm-1": 249, "symmetry": "B2g", "area_percent_of_strongest": null, "kinetic_energy_and_motion": "F 100%; bends RuF₆ groups"}, {"frequency_cm-1": 253, "symmetry": "Ag", "area_percent_of_strongest": null, "kinetic_energy_and_motion": "F 100%; bends RuF₆ groups"}, {"frequency_cm-1": 258, "symmetry": "B1g", "area_percent_of_strongest": null, "kinetic_energy_and_motion": "F 100%; bends RuF₆ groups"}, {"frequency_cm-1": 259, "symmetry": "B2g", "area_percent_of_strongest": null, "kinetic_energy_and_motion": "F 100%; bends RuF₆ groups"}, {"frequency_cm-1": 262, "symmetry": "B3g", "area_percent_of_strongest": null, "kinetic_energy_and_motion": "F 100%; bends RuF₆ groups"}, {"frequency_cm-1": 262, "symmetry": "Ag", "area_percent_of_strongest": null, "kinetic_energy_and_motion": "F 100%; bends RuF₆ groups"}, {"frequency_cm-1": 493, "symmetry": "B3g", "area_percent_of_strongest": null, "kinetic_energy_and_motion": "F 100%; stretches Xe–F symmetrically"}, {"frequency_cm-1": 495, "symmetry": "Ag", "area_percent_of_strongest": null, "kinetic_energy_and_motion": "F 100%; stretches Xe–F symmetrically"}, {"frequency_cm-1": 502, "symmetry": "Ag", "area_percent_of_strongest": null, "kinetic_energy_and_motion": "F 100%; stretches Xe–F symmetrically"}, {"frequency_cm-1": 503, "symmetry": "B1g", "area_percent_of_strongest": null, "kinetic_energy_and_motion": "F 100%; stretches Xe–F symmetrically"}, {"frequency_cm-1": 508, "symmetry": "Ag", "area_percent_of_strongest": null, "kinetic_energy_and_motion": "F 100%; stretches Xe–F symmetrically"}, {"frequency_cm-1": 569, "symmetry": "B2g", "area_percent_of_strongest": null, "kinetic_energy_and_motion": "F 100%; stretches Ru–F antisymmetrically"}, {"frequency_cm-1": 585, "symmetry": "B3g", "area_percent_of_strongest": null, "kinetic_energy_and_motion": "F 100%; stretches Ru–F antisymmetrically"}, {"frequency_cm-1": 586, "symmetry": "Ag", "area_percent_of_strongest": null, "kinetic_energy_and_motion": "F 100%; stretches Ru–F antisymmetrically"}, {"frequency_cm-1": 586, "symmetry": "B1g", "area_percent_of_strongest": null, "kinetic_energy_and_motion": "F 100%; stretches Ru–F antisymmetrically"}, {"frequency_cm-1": 652, "symmetry": "B2g", "area_percent_of_strongest": null, "kinetic_energy_and_motion": "F 100%; stretches Ru–F symmetrically"}, {"frequency_cm-1": 653, "symmetry": "Ag", "area_percent_of_strongest": null, "kinetic_energy_and_motion": "F 100%; stretches Ru–F symmetrically"}], "optical_modes_by_where_symmetry_allows_them": {"Raman": "10Ag + 8B1g + 7B2g + 8B3g", "infrared": "15B1u + 15B2u + 15B3u", "neither Raman nor infrared": "9Au"}, "mean_electronic_permittivity_in_PBEsol": null}, "ground_state": {"method": "r²SCAN", "program": "dft", "energy_above_hull_meV_per_atom": 0, "magnetic_order": "ferromagnetic", "kind_of_order_is_decided_in_this_method": false}, "notes_on_the_results": {"notes": ["Its lines under 50 cm⁻¹ aren't counted among the strongest, in the shares or in the efficiencies. They lie close to the laser's own line, and their areas go nearly as the inverse square of an unsure frequency. As calculated, and in percent of the strongest line above 50 cm⁻¹, those areas are 206 at 15, 3 at 25 and 15 at 40 cm⁻¹.", "By the unsettled areas, the line of largest area above 50 cm⁻¹, at 653 cm⁻¹ and of symmetry Ag, has an efficiency of 154 × 10⁻⁹ per cm and steradian, and 16% of the area of all the lines above 50 cm⁻¹. Together, they have 941 × 10⁻⁹ per cm and steradian.", "In the vibration at 653 cm⁻¹, with the largest move of an atom taken as 0.1 Å, the first-order changes of length include +0.09 to +0.10 Å for Ru–F (1.86 to 1.88 Å long) and −0.09 to 0.00 Å for Ba–F (2.75 to 2.95 Å long, and changing most at 2.78).", "For the three strongest lines above 50 cm⁻¹ by the unsettled areas, the sites with at least 15% of the kinetic energy are: F5 (70%) and F3 (30%) in the Ag line at 653 cm⁻¹; F2 (87%) in the B2g line at 60 cm⁻¹; F4 (85%) in the Ag line at 508 cm⁻¹. An element's sites are numbered in the structure's order.", "With a least direct gap of only 1.84 eV in PBEsol, the Raman strengths are rough, and in our test a gap of 1.2 eV gave ZnO the wrong strongest line. They grow fast as a gap narrows, so any error in the gap shows in them, and a laser of 2.33 eV that is near the real gap, or above it, gives other strengths, by resonance.", "The lowest frequency is too near zero to tell whether the crystal would distort, since for such a vibration a real one under 20 cm⁻¹ can't be told from an imaginary one.", "Its harmonic spectrum, by frozen waves, leaves it unsettled whether any mode is imaginary. The lowest came out at 12i cm⁻¹ at the zone-boundary point q = (1, 0, 0).", "The remaining notes are on the crystal's structure and ground state.", "The magnetic order is undecided, since the lowest states are too close to rank with confidence.", "The gap depends on the order: in r²SCAN and on the same k-points, another state, with opposed spins and no net moment, has a gap that is 0.06 eV wider.", "Without a U, the gap in r²SCAN of a compound with moments on an open d shell can be several times too narrow."]}, "run_times": {"this_property": ["r²SCAN finite-difference Γ-point phonons with their ground state (30 atoms, 3×3×3 k-mesh, spin-polarised): 7.1 min on 16 vCPUs (AMD EPYC).", "PBEsol single point, 2 runs (30 atoms, 16 k-points, spin-polarised): 32 to 35 s each on 4 vCPUs (Intel Xeon).", "PBEsol single point (30 atoms, 4×4×4 k-mesh, spin-polarised): 36 s on 16 vCPUs (Intel Xeon).", "PBEsol DFPT Raman tensors and χ⁽²⁾ with their ground state (30 atoms, 3×3×3 k-mesh, 4×4×4 k-mesh for the field's response in a reduced basis, spin-polarised): 49 min on 32 vCPUs (Intel Xeon).", "PBEsol single point with band energies, 2 runs (30 atoms, 4×4×4 k-mesh, spin-polarised): 39 s (bands at 29 k-points) and 46 s (bands at 50 k-points) on 16 vCPUs (Intel Xeon).", "Together these used 29 vCPU-hours."]}}